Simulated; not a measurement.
{"step": "SiHI* → SiH* + I*", "face": "NiSi(010)", "about": "Part of a network of reactions for the thermal atomic layer deposition of NiSi on itself. The slab was cut from the crystal at rev-vdW-DF2's lattice (a = 5.156, b = 3.364, c = 5.600 Å), and is 6.7 Å thick, with its lowest 40% of atoms held and Ni and Si outermost. In rev-vdW-DF2 its surface energy is 16% above that of the lowest face that was tried, (111), at chemical potentials midway between those of the film's equilibria with its two neighbouring solids. In rev-vdW-DF2's tests of this slab with Cl, CO and an adatom, a finer k-mesh than the energies' moved an energy of adsorption by up to 0.01 eV (0.9%), a wider cell (where the site was the same) by 0.05 eV (3.9%), and more held layers by 0.03 eV (2.3%), where the percentages are of those energies' mean size. Large adsorbates in the wide cell also shift the top atoms sideways, by up to 0.5 Å, which those tests don't cover. ", "method": "Plane-wave PAW DFT in our DFT code. rev-vdW-DF2 made the structures and vibrations, from starts that learned potentials proposed, and r²SCAN+rVV10, optB88-vdW and RPBE are single points on those structures. optB88-vdW is close kin to rev-vdW-DF2, so their agreement shows little, and RPBE has no dispersion, so it binds large fragments too weakly. A star marks what is adsorbed. Each fragment is alone in its cell on a clean face, where a film that grows is crowded and rough. Energies are electronic, with no zero-point energy unless they say so. The slab is Ni40Si40, with its lowest 32 atoms held, in a cell of 1.16 nm² by 22.5 Å, with a dipole correction. Its k-mesh is 2×2 shifted for structures and 3×3 shifted for energies, which are extrapolated from a Gaussian smearing of 0.2 eV. Each energy had a search for lower electronic states. rev-vdW-DF2's also tested for a magnet, and the other methods have spin only where it found one. Wavenumbers are with the slab held still, so by the reduced mass the stretch of a bond to one of its atoms is too low, by up to about half where that atom is much the lighter. Reactants and products are each at their lowest found, and apart, from runs that aren't among those timed here. Atoms count as bonded within 1.22 times the sum of their covalent radii plus 0.1 Å, and hollows of different stacking aren't told apart.", "search": "The learned potential PET-MAD began 18 scans and 40 guesses with the bonds half made, and refined the lowest, which it also tried at 24 other places. Another learned potential climbed from 32 copies of the lowest tops. DFT tried 4 of the lowest paths, and a lower one may exist. Moves between sites and conformers are taken to be faster than the step. One calculator jumped between all these structures, which is the likely cause of any warning on its trajectory's energy.", "known_errors": ["Against 15 barriers of small molecules on Ru, Rh, Ir and NiAl, derived from measurements (three are those of functionals that match molecular beams, one of them RPBE), the mean absolute error was 0.41 eV (46% of the mean size) in rev-vdW-DF2, 0.50 (55%) in r²SCAN+rVV10, 0.35 (39%) in optB88-vdW and 0.16 (18%) in RPBE. On average rev-vdW-DF2 put the 7 from the gas 0.56 eV (77%) too low, the 5 splittings on the surface 0.29 eV (31%) too low and the 3 recombinations 0.28 eV (22%) too high. In rev-vdW-DF2, 29 differences between them of over 0.2 eV (0.87 on average) were 58% off, and 86% had the right sign. So rev-vdW-DF2 missed our pass mark (0.2 eV and 25%, with differences under 50% off and 85% right in sign). RPBE met it. Trends between faces are barely tested. No measured case had a halogen, a precursor or a large ligand, or was on Mo or a silicide.", "A random 162 steps were searched again on PET-MAD alone, about three times as hard and from another seed. In rev-vdW-DF2 its top was over 0.1 eV lower (about 14% of a typical barrier) in 24, and that much higher in 11. Only 10 of the lower ones were converged saddles that lead to the products, and those were at most 0.5 eV lower.", "As a test of the program alone, VASP made r²SCAN+rVV10 single points on the same structures for 1099 steps of smaller fragments without spin. Its barriers differed from our DFT code's by a mean 0.004 eV (0.6% of their mean size), and by at most 0.03."], "outcome": "The top is a saddle that was converged on DFT's forces, with a negative curvature along its mode. DFT relaxations from its two sides gave the structures before and after it. Those could stop at 0.05 eV/Å, so either may be a shelf and no true minimum.", "top_above_the_reactants_eV": {"rev-vdW-DF2": 0.17, "r²SCAN+rVV10": 0.24, "optB88-vdW": 0.18, "RPBE": 0.21, "range": "0.07 eV, 35% of their mean size (0.07 eV without RPBE)"}, "reaction_energy_eV": {"rev-vdW-DF2": -0.34, "r²SCAN+rVV10": -0.33, "optB88-vdW": -0.28, "RPBE": -0.31, "range": "0.06 eV, 19% of their mean size (0.06 eV without RPBE)", "signs": "agree"}, "rates": {"about": "By transition-state theory, at kT/h over the highest in free energy of the top and the two sides, with no tunnelling, diffusion or count of equivalent paths. Where two fragments meet, a constant is per site, and is to be multiplied by both coverages. The adsorbate's atoms vibrate harmonically on a rigid slab, with imaginary modes and those under 50 cm⁻¹ raised to that, which understates the entropy of what is loosely bound.", "°C": [200, 300, 400], "forward": {"rev-vdW-DF2_zero_point_change_to_the_top_eV": -0.02, "rev-vdW-DF2_prefactor_over_the_top_at_300_°C_per_s": "3.9e+12", "log10_rate_constant_per_s": {"rev-vdW-DF2": [11.0, 11.3, 11.5], "r²SCAN+rVV10": [10.2, 10.7, 11.0], "optB88-vdW": [10.8, 11.2, 11.4], "RPBE": [10.5, 10.9, 11.1], "range": [0.8, 0.6, 0.5], "range_without_RPBE": [0.8, 0.6, 0.5]}}, "backward": {"rev-vdW-DF2_zero_point_change_to_the_top_eV": -0.01, "rev-vdW-DF2_prefactor_over_the_top_at_300_°C_per_s": "2.8e+12", "log10_rate_constant_per_s": {"rev-vdW-DF2": [7.1, 8.1, 8.7], "r²SCAN+rVV10": [6.5, 7.5, 8.3], "optB88-vdW": [7.6, 8.5, 9.1], "RPBE": [6.9, 7.9, 8.6], "range": [1.1, 1.0, 0.8], "range_without_RPBE": [1.1, 1.0, 0.8]}}}, "in_rev-vdW-DF2": {"apart": {"SiHI*": "Si to 2 Si; I to 1 Ni", "I*": "I to 1 Ni and 2 Si", "SiH*": "Si to 2 Ni and 2 Si"}, "along_the_path": {"before": {"eV_against_the_top_on_the_structures_mesh": -0.11, "parting_Si1–I3_Å": 2.56, "bonded": "Si to 2 Si; I to 1 Ni"}, "top": {"eV_against_the_top_on_the_structures_mesh": 0.0, "parting_Si1–I3_Å": 2.8, "bonded": "Si to 1 Ni and 2 Si; I to 2 Ni"}, "after": {"eV_against_the_top_on_the_structures_mesh": -0.19, "parting_Si1–I3_Å": 3.76, "bonded": "Si to 1 Ni and 2 Si; I to 2 Ni"}}, "at_the_top": {"bonds_to_the_slab_Å": {"Si1–Si(s)": [2.3, 2.33], "Si1–Ni(s)": [2.81], "I3–Ni(s)": [2.65, 2.89]}, "own_bonds_Å": {"Si1–H2": 1.5, "Si1–I3": 2.8}, "bader_charge_e": -0.17, "bader_charges_e": {"Si1": 0.71, "H2": -0.61, "I3": -0.28}, "work_function_eV": {"clean": 5.01, "with_it": 4.83}, "d_band_centre_of_the_bonded_atoms_when_clean_eV": -1.77, "largest_move_of_a_slab_atom_Å": 0.18, "wavenumbers_cm-1": "40i 48 69 108 284 300 452 552 2104", "structure_Å": "Si1 0.00 0.00 1.53; H2 -0.65 0.49 2.79; I3 2.46 -1.05 2.38; Si(s) 1.22 1.24 -0.01; Si(s) -0.88 -1.53 0.05; Ni(s) -2.27 0.28 -0.11; Ni(s) 2.77 -2.29 0.06; Ni(s) 3.40 0.28 -0.01"}}, "run_times": ["a search for a fragment's poses with the learned potential PET-MAD (83 atoms): 152 s on 16 vCPUs (AMD EPYC).", "a search for a step's saddles with the learned potential PET-MAD (83 atoms): 433 s on 16 vCPUs (AMD EPYC).", "rev-vdW-DF2 search for a saddle and its ends in our DFT code, with the learned potential PET-MAD choosing the steps, 2 runs (83 atoms): 223 to 452 s each on 16 vCPUs (AMD EPYC).", "rev-vdW-DF2 relaxation of a slab in our DFT code (80 atoms): 40 s on 16 vCPUs (Intel Xeon).", "rev-vdW-DF2 single point on a slab in our DFT code, with a search for lower electronic states, 3 runs (80 to 83 atoms): 25 to 356 s each on 16 vCPUs (AMD EPYC, Intel Xeon).", "r²SCAN+rVV10 single point on a slab in our DFT code, with a search for lower electronic states, 2 runs (80 to 83 atoms): 162 to 243 s each on 16 vCPUs (Intel Xeon).", "optB88-vdW single point on a slab in our DFT code, with a search for lower electronic states, 2 runs (80 to 83 atoms): 36 to 48 s each on 16 vCPUs (AMD EPYC, Intel Xeon).", "RPBE single point on a slab in our DFT code, with a search for lower electronic states, 2 runs (80 to 83 atoms): 28 to 45 s each on 16 vCPUs (AMD EPYC, Intel Xeon).", "searches for saddles and their ends with a learned potential, and not DFT (83 atoms): 15 s on one shared H100.", "rev-vdW-DF2 force constants of an adsorbate by finite differences in our DFT code (83 atoms): 286 s on 16 vCPUs (Intel Xeon)."]}